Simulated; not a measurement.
{"formula": "AgCuF3", "space_group": "P-1", "property": "relaxed structure and formation energy", "method": {"name": "r²SCAN", "program": "dft", "known_error": "On oxides and halides in our tests, it missed measured formation enthalpies by 0.07 eV per atom and volumes by 1% on average. Its competing phases and elements may have used any of our builds. Put on one zero, their energies agreed within 0.13 meV per atom in nine of ten, but about one magnetic run in fifty ended in another state."}, "notes": ["The hull is built from a list of measured and predicted phases of these elements, in the same method. Most of those were relaxed by a learned potential and then loosely by DFT, which in a few left the potential's cell as it was.", "In our tests the cohesive energies of 22 transition metals missed by 0.4 eV per atom on average, and a compound carries its elements' errors in proportion.", "A label such as Ag1 counts that element's sites, in the structure's order.", "The formation energy is relative to fcc Ag, fcc Cu and F₂ molecules.", "Its gap is called direct or indirect in the zone of the magnetic cell, which is twice as large as the crystal's primitive cell and folds its bands.", "r²SCAN can choose the wrong magnetic order, or give one to a crystal that really has none."], "caution": "Some of these results are doubtful; see the notes after them.", "values": {"formation_energy_eV_per_atom": -1.579, "energy_above_hull_meV_per_atom": 0, "cohesive_energy_eV_per_atom": 3.46, "band_gap_eV": 1.34, "gap_is_direct": false, "least_direct_gap_eV": 1.41, "density_g_per_cm3": 6.11, "volume_Å3_per_atom": 12.42, "magnetic_order": "antiferromagnetic", "kind_of_order_is_decided_in_this_method": true, "net_moment_μB_per_formula_unit": 0.0, "dimensions_of_bonding": 3, "is_polar": false, "nearest_neighbours_Å": {"Cu–F": 1.89, "Ag–F": 2.4}, "neighbours": {"Ag1": "8 F at 2.42 to 2.76 Å [1 more F at 3.07 Å]", "Ag2": "7 F at 2.40 to 2.85 Å [1 more F at 2.95 Å]", "Cu1, Cu2, Cu3 and Cu4": "6 F (4 at 1.89 to 1.95 and 2 at 2.25 to 2.27 Å) [CuF₆ octahedron, uneven bonds, angles 86 to 94°]", "F1 and F6": "2 Cu (1 at 1.89 and 1 at 2.25 Å) and 2 Ag at 2.40 to 2.57 Å", "F2 and F3": "2 Cu (1 at 1.89 and 1 at 2.27 Å) and 3 Ag at 2.43 to 2.76 Å", "F4": "2 Cu at 1.95 Å (151° apart) and 2 Ag at 2.44 and 2.75 Å", "F5": "2 Cu at 1.95 Å (150° apart) and 3 Ag (1 at 2.47, 1 at 2.76 and 1 at 2.85 Å)"}, "shortest_distances_of_other_pairs_Å": {"Ag–Cu": 3.26, "Ag–Ag": 3.71, "Cu–Cu": 3.78}, "lowest_mixture_of_other_formulas": [{"formula": "Ag2CuF4", "space_group": "P2_1/c", "share_of_atoms": 0.7, "formation_energy_eV_per_atom": -1.465, "structure_is_from": "our own calculations"}, {"formula": "CuF2", "space_group": "P2_1/c", "share_of_atoms": 0.3, "formation_energy_eV_per_atom": -1.833, "structure_is_from": "the Materials Project"}], "energy_above_that_mixture_meV_per_atom": -4}, "structure": {"cell": {"a": 5.555, "b": 5.553, "c": 8.08, "alpha": 89.14, "beta": 89.39, "gamma": 85.64}, "sites": [["Ag", "2i", 0.0338, 0.503, 0.2502], ["Ag", "2i", 0.4649, 0.0121, 0.7503], ["Cu", "1a", 0, 0, 0], ["Cu", "1b", 0, 0, 0.5], ["Cu", "1e", 0.5, 0.5, 0], ["Cu", "1h", 0.5, 0.5, 0.5], ["F", "2i", 0.0268, 0.9228, 0.7276], ["F", "2i", 0.1866, 0.2673, 0.9648], ["F", "2i", 0.2336, 0.3127, 0.5354], ["F", "2i", 0.2858, 0.7868, 0.4514], ["F", "2i", 0.2922, 0.7917, 0.0443], ["F", "2i", 0.4946, 0.4202, 0.2278]], "relaxed_in": "r²SCAN", "before_relaxation": {"source": "a calculated one from the Materials Project", "space_group": "P-1", "cell": {"a": 5.646, "b": 5.662, "c": 8.04, "alpha": 89.46, "beta": 89.74, "gamma": 88.84}, "sites": [["Ag", "2i", 0.0262, 0.5024, 0.2496], ["Ag", "2i", 0.4733, 0.0076, 0.7499], ["Cu", "1a", 0, 0, 0], ["Cu", "1b", 0, 0, 0.5], ["Cu", "1e", 0.5, 0.5, 0], ["Cu", "1h", 0.5, 0.5, 0.5], ["F", "2i", 0.0198, 0.9295, 0.7374], ["F", "2i", 0.2013, 0.2747, 0.9665], ["F", "2i", 0.2271, 0.2999, 0.5332], ["F", "2i", 0.2844, 0.7834, 0.4582], ["F", "2i", 0.2865, 0.7868, 0.0398], ["F", "2i", 0.495, 0.4255, 0.2378]]}}, "notes_on_the_results": {"notes": ["DFT reaches this structure both by itself and after a learned potential has taken the relaxation's first steps. No distortion of lower symmetry was looked for, except any that an order of spins or orbitals brings, so the crystal may be unstable against one.", "Through its 8 F, Ag1 shares faces with 2 Cu, edges with 4 Ag and 4 Cu, and corners with 5 Ag and 2 Cu. Through its 7 F, Ag2 shares a face with 1 Cu, edges with 3 Ag and 4 Cu, and corners with 5 Ag and 3 Cu. Through their 6 F, Cu1 and Cu3 each share faces with 2 Ag, edges with 4 Ag, and corners with 2 Ag and 6 Cu (Cu–F–Cu 150 to 157°). Through its 6 F, Cu2 shares edges with 6 Ag, and corners with 2 Ag and 6 Cu (Cu–F–Cu 151 to 157°). Through its 6 F, Cu4 shares faces with 2 Ag, edges with 2 Ag, and corners with 4 Ag and 6 Cu (Cu–F–Cu 151 to 157°).", "Another structure of this formula, one from our own calculations in space group Pnma, is level with the crystal, and has nearly the same volume.", "Without a U, the gap in r²SCAN of a compound with moments on an open d shell can be several times too narrow."]}, "run_times": {"relaxation_and_ground_state": ["The learned potential PET-MAD, first guess at the structure, which DFT may not use (20 atoms): 15 s on 4 vCPUs (Intel Xeon).", "r²SCAN single point, 43 runs: from 6 s (20 atoms, 80 k-points, light settings) to 57 s (40 atoms, 90 k-points, spin-polarised) on 16 vCPUs (AMD EPYC), summing to 20 min.", "r²SCAN relaxation, 3 runs (spin-polarised): from 17 s (20 atoms, 36 k-points, 6 steps) to 49 s (20 atoms, 72 k-points, 10 steps) on 16 vCPUs (AMD EPYC), summing to 92 s.", "r²SCAN single point with band energies, 3 runs (40 atoms, 90 k-points, spin-polarised): from 50 s (bands at 15 k-points) to 92 s (bands at 90 k-points) on 16 vCPUs (AMD EPYC), summing to 3.9 min.", "Together these used 6.8 vCPU-hours."]}}